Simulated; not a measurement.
{"formula": "Mg8Rh4B", "space_group": "Fd-3m", "property": "vacancy", "of": {"defect": "Rh vacancy", "charge": 0}, "method": {"name": "r²SCAN supercell, relaxed in a fixed cell", "program": "dft", "known_error": "In 25 pure metals the vacancy's energy was 0.3 eV from the measured one on average and up to 1.1 eV off; no alloy or metallic compound was checked, and of magnetic compounds only two oxides, whose O vacancies were 0.3 and 0.9 eV too high."}, "notes": ["It is in a supercell of 104 atoms that repeats every 12.1 Å.", "In the compound the chemical potential of Rh is at most its element's, and wherever it is lower, the vacancy costs less by as much."], "values": {"formation_energy_with_its_atom_put_in_its_element_eV": 1.83, "the_same_with_no_atom_moved_eV": 2.03, "element_as": "fcc Rh (space group Fm-3m)", "change_of_net_moment_muB": 0.0}, "structure": {"origin_choice": 2, "cell": {"a": 12.148}, "sites": [["Mg", "16c", 0, 0, 0], ["Mg", "48f", 0.4241, 0.125, 0.125], ["Rh", "32e", 0.2205, 0.2205, 0.2205], ["B", "8a", 0.125, 0.125, 0.125]], "relaxed_in": "r²SCAN", "starting_structure": "a calculated one from the Materials Project"}, "ground_state": {"method": "r²SCAN", "program": "dft", "energy_above_hull_meV_per_atom": 0, "magnetic_order": "none"}, "notes_on_the_results": {"notes": ["Relaxing moves the nearest atom, B, by 0.02 Å outwards.", "A learned potential (PET-OMat) gave DFT its first guess, and found no other low minimum by pushing the atoms around this vacancy."]}, "run_times": {"this_property": ["The learned potential PET-OMat, relaxations of a supercell with a vacancy (103 atoms, 1 defect position): 32 s on 16 vCPUs (Intel Xeon).", "r²SCAN relaxation in a fixed cell, 2 runs (3×3×3 k-mesh): 49 s (104 atoms, 4 steps) and 2.1 min (103 atoms, 5 steps) on 16 vCPUs (AMD EPYC).", "r²SCAN single point, 5 runs: from 13 s (26 atoms, 500 k-points) to 3.5 min (103 atoms, 5×5×5 k-mesh) on 16 vCPUs (AMD EPYC), summing to 9.8 min.", "r²SCAN single point (26 atoms, 108 k-points): 19 s on 4 vCPUs (AMD EPYC).", "Together these used 3.5 vCPU-hours.", "Its runs, timed or not, include those on the perfect crystal, but not any shared ones behind its element's energy."]}}